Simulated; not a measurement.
{"material": "amorphous Ba₀.₉Sc₀.₁O₁.₀₅ on 4H-SiC", "family": "amorphous insulators on GaN and silicon carbide", "design": {"channel": "4H-SiC", "host": "Ba", "guest": "Sc", "share": 0.1, "nitrogen": 0}, "what": "band alignment of amorphous Ba₀.₉Sc₀.₁O₁.₀₅ on 4H-SiC(0001)", "method": "The line-up is the mean of 10 stacks in r²SCAN, and the insulator's edges are the median of 6 vibrating cells in dielectric-dependent PBE0. All were quenched with the learned potential PET-MAD. The channel's edges are HSE06's, with spin–orbit coupling. The code is our DFT code, but for the channel's lattice and spin–orbit shift and the permittivity, which are VASP's. The interfaces are abrupt, with no interlayer. A stack has a gap if r²SCAN gives it over 0.3 eV at its one k-point. The others are averaged in, and the barriers are unsound if they are the majority. The optical permittivity is from r²SCAN in VASP.", "check_against_measurements": {"summary": "Barriers for holes were compared with 18 photoemission values from three groups, mostly of simple oxides on GaN. A change of insulator within one group's values was 0.63 eV off, against 1.03 eV for predicting no change, but among the metal oxides alone it was hardly better than predicting no change. Barriers for electrons failed the same check (1.6 eV off, no better than no change), and oxynitrides, the interface's own dipole and the other properties are unchecked.", "properties": {"barrier for holes": {"bar": "missed, with an error in a change of 0.63 eV, where 0.5 was allowed and predicting no change gives 1.03", "least_change_taken_as_resolved": "0.65 eV"}}, "failed": {"barrier for electrons": "an error in a change of 1.63 eV, against a bar of 0.50 and 1.60 for predicting no change"}}, "known_limit": "Against 12 measured cases on GaN and SiC, ten of this method's conduction edges were within about 0.8 eV, as often high as low. MgO's was about 3 eV too low, and that of an oxide of Al and Ti 1.5 eV too high. So a change in the barrier for electrons between insulators was no better than predicting none.", "caveats": ["By our own rule, a cell is partly crystallised if its cations' strongest Bragg peak is over half a perfect crystal's. Glassy ones have 0.15 to 0.4 of it, and some lie between.", "The hybrid's gaps of these glasses can miss those of real films by about 2 eV either way. Silica's is 9.9 eV against a measured 8.9 (Afanas'ev and Stesmans, 2000), and MgO's barriers on GaN are 2.3 eV for holes and 0.1 for electrons, against a measured 1.2 and 2.8 (Supardan and colleagues, 2019)."], "percent_of_stacks_with_a_gap": 90.0, "channel_gap_ev": 3.137, "values": {"electron_barrier_ev": -0.681, "hole_barrier_ev": 1.298, "insulator_gap_ev": 3.754}, "standard_errors_of_sampling": {"electron_barrier_ev": 0.209, "hole_barrier_ev": 0.157, "insulator_gap_ev": 0.133}, "partly_crystallised_but_counted_with_the_rest": {"stacks": "1 of 10", "cells_of_the_glass": "0 of 6"}, "definitions": "The barrier for holes is the channel's valence edge less the insulator's, and that for electrons is the insulator's conduction edge less the channel's. By our own rule, the glass's valence edge passes over one filled level for every 20 anions, which in oxides usually puts it 0.2 to 0.7 eV under the highest, and with nitrogen can put it further. Its conduction edge passes over up to as many empty levels that are spread over fewer than ten atoms.", "run_times": ["r²SCAN and HSE06 on the channel's crystal in our DFT code (8 atoms): 8 s on 16 vCPUs (Intel Xeon).", "melt, quench and vibrations of the glass with PET-MAD, 6 runs (90 atoms): 1,716 to 1,867 s each on 4 vCPUs (AMD EPYC).", "r²SCAN relaxation of the glass in our DFT code, 6 runs (90 atoms): 319 to 1,133 s each on 16 vCPUs (AMD EPYC, Intel Xeon).", "levels of the glass in our DFT code, once with HSE06 and twice with dielectric-dependent PBE0, 6 runs (90 atoms): 397 to 1,389 s each on 16 vCPUs (AMD EPYC, Intel Xeon).", "melt and quench of the insulator on the channel with PET-MAD, 10 runs (264 atoms): 833 to 2,689 s each on 16 vCPUs (AMD EPYC, Intel Xeon).", "r²SCAN relaxation of the stack in our DFT code, 10 runs (360 atoms): 315 to 675 s each on 16 vCPUs (AMD EPYC, Intel Xeon)."]}